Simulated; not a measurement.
{"formula": "Ca4LaMg5", "space_group": "P4/mmm", "property": "relaxed structure and formation energy", "method": {"name": "r²SCAN", "program": "dft", "known_error": "On alloys and other crystals with few anions or none in our tests, it missed measured formation enthalpies by 0.05 eV per atom and volumes by 1.5% on average. Its competing phases and elements may have used any of our builds. Put on one zero, their energies agreed within 0.13 meV per atom in nine of ten, but about one magnetic run in fifty ended in another state."}, "notes": ["A learned potential took the relaxation's first steps, and DFT finished it. No distortion of lower symmetry was looked for, except any that an order of spins or orbitals brings, so the crystal may be unstable against one.", "The hull is built from a list of measured and predicted phases of these elements, in the same method. Most of those were relaxed by a learned potential and then loosely by DFT, which in a few left the potential's cell as it was.", "The states at the Fermi level are averaged over about 0.1 eV.", "A label such as Ca1 counts that element's sites, in the structure's order.", "The formation energy is relative to fcc Ca, double hcp La and hcp Mg.", "Our list of phases has no other structure of this formula, so none was compared."], "caution": "Some of these results are doubtful; see the notes after them.", "structure": {"cell": {"a": 3.958, "c": 20.119}, "sites": [["Ca", "2g", 0, 0, 0.2014], ["Ca", "2g", 0, 0, 0.4004], ["La", "1a", 0, 0, 0], ["Mg", "1d", 0.5, 0.5, 0.5], ["Mg", "2h", 0.5, 0.5, 0.102], ["Mg", "2h", 0.5, 0.5, 0.3016]], "relaxed_in": "r²SCAN", "before_relaxation": {"source": "a calculated one from the Alexandria database", "space_group": "P4/mmm", "cell": {"a": 3.954, "c": 19.966}, "sites": [["Ca", "2g", 0, 0, 0.2005], ["Ca", "2g", 0, 0, 0.3998], ["La", "1a", 0, 0, 0], ["Mg", "1d", 0.5, 0.5, 0.5], ["Mg", "2h", 0.5, 0.5, 0.1016], ["Mg", "2h", 0.5, 0.5, 0.3004]]}}, "values": {"formation_energy_eV_per_atom": -0.087, "energy_above_hull_meV_per_atom": 20, "cohesive_energy_eV_per_atom": 2.17, "band_gap_eV": 0.0, "states_at_fermi_level_per_eV_per_atom": 0.8, "unenhanced_sommerfeld_coefficient_mJ_per_K2_per_mol_of_atoms": 1.89, "density_g_per_cm3": 2.22, "volume_Å3_per_atom": 31.51, "magnetic_order": "ferromagnetic", "kind_of_order_is_decided_in_this_method": false, "dimensions_of_bonding": 3, "is_polar": false, "nearest_neighbours_Å": {"Ca–Mg": 3.43, "La–Mg": 3.47}, "neighbours": {"Ca1": "8 Mg (4 at 3.44 and 4 at 3.45 Å), 5 Ca (4 at 3.96 and 1 at 4.00 Å) and 1 La at 4.05 Å", "Ca2": "8 Mg (4 at 3.43 and 4 at 3.44 Å) and 6 Ca (4 at 3.96, 1 at 4.00 and 1 at 4.01 Å)", "La": "8 Mg at 3.47 Å, 4 La at 3.96 Å and 2 Ca at 4.05 Å", "Mg1": "8 Ca at 3.44 Å", "Mg2": "4 Ca at 3.44 Å and 4 La at 3.47 Å", "Mg3": "8 Ca (4 at 3.43 and 4 at 3.45 Å)"}, "shortest_distances_of_other_pairs_Å": {"Mg–Mg": 3.96}, "lowest_mixture_of_other_formulas": [{"formula": "CaMg2", "space_group": "P6_3/mmc", "share_of_atoms": 0.45, "formation_energy_eV_per_atom": -0.131, "structure_is_from": "the Materials Project"}, {"formula": "CaLaMg2", "space_group": "Fm-3m", "share_of_atoms": 0.4, "formation_energy_eV_per_atom": -0.12, "structure_is_from": "the Materials Project"}, {"formula": "Ca", "share_of_atoms": 0.15}], "energy_above_that_mixture_meV_per_atom": 20}, "notes_on_the_results": {"notes": ["The relaxed crystal is itself among the listed phases, one from Alexandria.", "The magnetic order is undecided, since the lowest states are too close to rank with confidence. DFT often gives a metal weak moments that the real one lacks, so this one's may not be real."]}, "run_times": {"relaxation_and_ground_state": ["The learned potential PET-MAD, first guess at the structure, which DFT may not use (10 atoms): 12 s on 4 vCPUs (AMD EPYC).", "r²SCAN single point, 6 runs (10 atoms): from 12 s (144 k-points, light settings) to 29 s (144 k-points, spin-polarised, light settings) on 4 vCPUs (AMD EPYC), summing to 2.2 min.", "r²SCAN single point, 9 runs (spin-polarised): from 10 s (20 atoms, 81 k-points, light settings) to 86 s (40 atoms, 64 k-points, light settings) on 16 vCPUs (AMD EPYC), summing to 4.0 min.", "r²SCAN relaxation (10 atoms, 128 k-points, spin-polarised, 4 steps): 19 s on 16 vCPUs (AMD EPYC).", "r²SCAN single point with band energies (10 atoms, 324 k-points, bands at 96 k-points, spin-polarised): 22 s on 16 vCPUs (AMD EPYC).", "Together these used 84 vCPU-minutes."]}}